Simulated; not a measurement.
{"series": "Ions by the loss of I from GeBr₄₋ₙIₙ, in the gas", "what_changes": "the number of Br ligands that I replaces, n", "about": "These values are gathered from the members' own records, and the series may have further members that aren't given here. A pair of members is compared in the methods that have both. The methods disagree on it if two put it in opposite orders, each by more than any stated margin, and it's otherwise too close to tell if one is within that margin. Signs are counted likewise. A percentage is null where the mean size is within the margin. Agreement between methods doesn't show that they're right.", "quantities": [{"quantity": "the threshold at 0 K of dissociative attachment, with the electron on what is lost, in eV", "methods_and_checks": ["A threshold is the least energy that an electron has to bring for the parts at rest, with no barrier or resonance calculated, and a negative one means that the step gives out energy. Single points in PySCF, in a triple-zeta basis with diffuse functions (quadruple zeta for CCSD(T)), on ωB97X-D3(BJ) structures, with a shared spin–orbit shift and, unless the value is vertical, zero-point energy. A member may never have been made. Each ion has the lowest form that any start reached. Other isomers weren't searched for, and may lie lower. Thresholds of attachment aren't checked against measurements."], "members": [{"member": "e⁻ + GeBr3I → GeBr3 + I⁻", "ωB97M-V": -0.61, "PBE0-D3(BJ)": -0.57, "r²SCAN-D4": -0.69, "B2GP-PLYP-D3(BJ)": -0.46, "CCSD(T)": -0.53}, {"member": "e⁻ + GeBr2I2 → GeBr2I + I⁻", "ωB97M-V": -0.66, "PBE0-D3(BJ)": -0.61, "r²SCAN-D4": -0.75, "B2GP-PLYP-D3(BJ)": -0.51, "CCSD(T)": -0.59}, {"member": "e⁻ + GeBrI3 → GeBrI2 + I⁻", "ωB97M-V": -0.69, "PBE0-D3(BJ)": -0.65, "r²SCAN-D4": -0.79, "B2GP-PLYP-D3(BJ)": -0.55, "CCSD(T)": -0.63}, {"member": "e⁻ + GeI4 → GeI3 + I⁻", "ωB97M-V": -0.72, "PBE0-D3(BJ)": -0.69, "r²SCAN-D4": -0.84, "B2GP-PLYP-D3(BJ)": -0.58, "CCSD(T)": -0.68}], "agreement": {"margin": 0.05, "all methods": {"on_each_member's_sign": {"agree": 4, "disagree": 0}, "on_each_pair's_order": {"agree": 3, "disagree": 0, "too_close_to_tell": 3}}, "PBE0-D3(BJ) against ωB97M-V": {"on_each_member's_sign": {"agree": 4, "disagree": 0}, "on_each_pair's_order": {"agree": 3, "disagree": 0, "too_close_to_tell": 3}, "mean_difference": 0.04, "mean_absolute_difference_as_percent_of_the_mean_size": 6.0, "mean_absolute_difference_in_changes_between_members_as_percent_of_their_mean_size": 16.7}, "r²SCAN-D4 against ωB97M-V": {"on_each_member's_sign": {"agree": 4, "disagree": 0}, "on_each_pair's_order": {"agree": 3, "disagree": 0, "too_close_to_tell": 3}, "mean_difference": -0.0975, "mean_absolute_difference_as_percent_of_the_mean_size": 14.6, "mean_absolute_difference_in_changes_between_members_as_percent_of_their_mean_size": 36.1}, "B2GP-PLYP-D3(BJ) against ωB97M-V": {"on_each_member's_sign": {"agree": 4, "disagree": 0}, "on_each_pair's_order": {"agree": 3, "disagree": 0, "too_close_to_tell": 3}, "mean_difference": 0.145, "mean_absolute_difference_as_percent_of_the_mean_size": 21.6, "mean_absolute_difference_in_changes_between_members_as_percent_of_their_mean_size": 11.1}, "CCSD(T) against ωB97M-V": {"on_each_member's_sign": {"agree": 4, "disagree": 0}, "on_each_pair's_order": {"agree": 3, "disagree": 0, "too_close_to_tell": 3}, "mean_difference": 0.0625, "mean_absolute_difference_as_percent_of_the_mean_size": 9.3, "mean_absolute_difference_in_changes_between_members_as_percent_of_their_mean_size": 36.1}}}, {"quantity": "the threshold at 0 K of dissociative ionisation, in eV", "methods_and_checks": ["A threshold is the least energy that an electron has to bring for the parts at rest, with no barrier or resonance calculated, and a negative one means that the step gives out energy. Single points in PySCF, in a triple-zeta basis with diffuse functions (quadruple zeta for CCSD(T)), on ωB97X-D3(BJ) structures, with a shared spin–orbit shift and, unless the value is vertical, zero-point energy. A member may never have been made. Each ion has the lowest form that any start reached. Other isomers weren't searched for, and may lie lower. The check that follows covers only the members that are marked as within it. On 16 measured thresholds of dissociative ionisation (of halomethanes, three hydrides and three carbonyls), ωB97M-V is off by a mean of 0.25 eV (2.1%), which passes the limit of 3% that was set beforehand, as do its trends."], "members": [{"member": "e⁻ + GeBr3I → GeBr3⁺ + I + 2 e⁻", "ωB97M-V": 10.44, "PBE0-D3(BJ)": 10.54, "r²SCAN-D4": 10.51, "B2GP-PLYP-D3(BJ)": 10.52, "CCSD(T)": 10.47}, {"member": "e⁻ + GeBr2I2 → GeBr2I⁺ + I + 2 e⁻", "ωB97M-V": 10.22, "PBE0-D3(BJ)": 10.31, "r²SCAN-D4": 10.26, "B2GP-PLYP-D3(BJ)": 10.27, "CCSD(T)": 10.22}, {"member": "e⁻ + GeBrI3 → GeBrI2⁺ + I + 2 e⁻", "ωB97M-V": 10.02, "PBE0-D3(BJ)": 10.1, "r²SCAN-D4": 10.04, "B2GP-PLYP-D3(BJ)": 10.05, "CCSD(T)": 10.0}, {"member": "e⁻ + GeI4 → GeI3⁺ + I + 2 e⁻", "ωB97M-V": 9.85, "PBE0-D3(BJ)": 9.91, "r²SCAN-D4": 9.83, "B2GP-PLYP-D3(BJ)": 9.85, "CCSD(T)": 9.8}], "agreement": {"margin": 0.05, "all methods": {"on_each_member's_sign": {"agree": 4, "disagree": 0}, "on_each_pair's_order": {"agree": 6, "disagree": 0}}, "PBE0-D3(BJ) against ωB97M-V": {"on_each_member's_sign": {"agree": 4, "disagree": 0}, "on_each_pair's_order": {"agree": 6, "disagree": 0}, "mean_difference": 0.0825, "mean_absolute_difference_as_percent_of_the_mean_size": 0.8, "mean_absolute_difference_in_changes_between_members_as_percent_of_their_mean_size": 6.6}, "r²SCAN-D4 against ωB97M-V": {"on_each_member's_sign": {"agree": 4, "disagree": 0}, "on_each_pair's_order": {"agree": 6, "disagree": 0}, "mean_difference": 0.0275, "mean_absolute_difference_as_percent_of_the_mean_size": 0.4, "mean_absolute_difference_in_changes_between_members_as_percent_of_their_mean_size": 14.7}, "B2GP-PLYP-D3(BJ) against ωB97M-V": {"on_each_member's_sign": {"agree": 4, "disagree": 0}, "on_each_pair's_order": {"agree": 6, "disagree": 0}, "mean_difference": 0.04, "mean_absolute_difference_as_percent_of_the_mean_size": 0.4, "mean_absolute_difference_in_changes_between_members_as_percent_of_their_mean_size": 13.2}, "CCSD(T) against ωB97M-V": {"on_each_member's_sign": {"agree": 4, "disagree": 0}, "on_each_pair's_order": {"agree": 6, "disagree": 0}, "mean_difference": -0.01, "mean_absolute_difference_as_percent_of_the_mean_size": 0.2, "mean_absolute_difference_in_changes_between_members_as_percent_of_their_mean_size": 13.2}}}, {"quantity": "the threshold at 0 K of dissociative attachment, with the electron on what remains, in eV", "methods_and_checks": ["A threshold is the least energy that an electron has to bring for the parts at rest, with no barrier or resonance calculated, and a negative one means that the step gives out energy. Single points in PySCF, in a triple-zeta basis with diffuse functions (quadruple zeta for CCSD(T)), on ωB97X-D3(BJ) structures, with a shared spin–orbit shift and, unless the value is vertical, zero-point energy. A member may never have been made. Each ion has the lowest form that any start reached. Other isomers weren't searched for, and may lie lower. Thresholds of attachment aren't checked against measurements."], "members": [{"member": "e⁻ + GeBr3I → GeBr3⁻ + I", "ωB97M-V": -1.56, "PBE0-D3(BJ)": -1.33, "r²SCAN-D4": -1.4, "B2GP-PLYP-D3(BJ)": -1.34, "CCSD(T)": -1.45}, {"member": "e⁻ + GeBr2I2 → GeBr2I⁻ + I", "ωB97M-V": -1.58, "PBE0-D3(BJ)": -1.35, "r²SCAN-D4": -1.43, "B2GP-PLYP-D3(BJ)": -1.35, "CCSD(T)": -1.47}, {"member": "e⁻ + GeBrI3 → GeBrI2⁻ + I", "ωB97M-V": -1.6, "PBE0-D3(BJ)": -1.37, "r²SCAN-D4": -1.45, "B2GP-PLYP-D3(BJ)": -1.35, "CCSD(T)": -1.49}, {"member": "e⁻ + GeI4 → GeI3⁻ + I", "ωB97M-V": -1.61, "PBE0-D3(BJ)": -1.39, "r²SCAN-D4": -1.47, "B2GP-PLYP-D3(BJ)": -1.36, "CCSD(T)": -1.51}], "agreement": {"margin": 0.05, "all methods": {"on_each_member's_sign": {"agree": 4, "disagree": 0}, "on_each_pair's_order": {"agree": 0, "disagree": 0, "too_close_to_tell": 6}}, "PBE0-D3(BJ) against ωB97M-V": {"on_each_member's_sign": {"agree": 4, "disagree": 0}, "on_each_pair's_order": {"agree": 0, "disagree": 0, "too_close_to_tell": 6}, "mean_difference": 0.228, "mean_absolute_difference_as_percent_of_the_mean_size": 14.3, "mean_absolute_difference_in_changes_between_members_as_percent_of_their_mean_size": null}, "r²SCAN-D4 against ωB97M-V": {"on_each_member's_sign": {"agree": 4, "disagree": 0}, "on_each_pair's_order": {"agree": 0, "disagree": 0, "too_close_to_tell": 6}, "mean_difference": 0.15, "mean_absolute_difference_as_percent_of_the_mean_size": 9.4, "mean_absolute_difference_in_changes_between_members_as_percent_of_their_mean_size": null}, "B2GP-PLYP-D3(BJ) against ωB97M-V": {"on_each_member's_sign": {"agree": 4, "disagree": 0}, "on_each_pair's_order": {"agree": 0, "disagree": 0, "too_close_to_tell": 6}, "mean_difference": 0.237, "mean_absolute_difference_as_percent_of_the_mean_size": 15.0, "mean_absolute_difference_in_changes_between_members_as_percent_of_their_mean_size": null}, "CCSD(T) against ωB97M-V": {"on_each_member's_sign": {"agree": 4, "disagree": 0}, "on_each_pair's_order": {"agree": 0, "disagree": 0, "too_close_to_tell": 6}, "mean_difference": 0.108, "mean_absolute_difference_as_percent_of_the_mean_size": 6.8, "mean_absolute_difference_in_changes_between_members_as_percent_of_their_mean_size": null}}}]}